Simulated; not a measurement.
{"formula": "Ba2SrIr", "space_group": "Immm", "property": "Mössbauer parameters", "of": {"nucleus": "193Ir"}, "method": {"name": "r²SCAN+rVV10", "program": "our DFT code", "known_error": "In our tests its isomer shifts missed 7 measured ones by 0.12 mm/s on average, of a range of 2.5, but none was in an alloy."}, "notes": ["The parameters are for atoms at rest. They are calculated with harder PAW data than usual. Velocities are for the γ ray of 73 keV. The splitting has the sign of eQVzz, for the ground level's tabulated quadrupole moment Q of +751 mb (Stone, IAEA, INDC(NDS)-0833, 2021).", "The isomer shift is against Ir metal, from the density at the nucleus by a straight line that is fitted to the measured shifts of 7 sites. So few sites make the known error itself unsure, and five of them are complex ions, which we calculated in salts of our own choice. We have compared this nucleus's splitting with measurement in only one oxide, where they agreed.", "Spin–orbit coupling is left out, which can move the gradients at and beside Ir. In our tests it moved some heavy elements' by next to nothing, and Bi's in Bi₂Se₃ by over half.", "In our repeats, our DFT code's and VASP's largest splittings of this nucleus differed by over a quarter in 8 of 34 crystals."], "structure": {"cell": {"a": 4.505, "b": 6.011, "c": 13.366}, "sites": [["Ba", "4i", 0, 0, 0.3511], ["Sr", "2a", 0, 0, 0], ["Ir", "2d", 0.5, 0, 0.5]], "relaxed_in": "r²SCAN+rVV10", "starting_structure": "a calculated one from the Alexandria database"}, "values": {"sites": {"Ir": {"isomer_shift_mm_per_s": 3.03}}}, "ground_state": {"method": "r²SCAN+rVV10", "program": "our DFT code", "energy_above_hull_meV_per_atom": 30, "magnetic_order": "none"}, "notes_on_the_results": {"notes": ["By Löwdin's projections, Ir's d orbitals hold 8.36 electrons, and dxy + dx²−y² − (dxz + dyz)/2 − dz² is +0.04, with z along the axis of Vzz. These counts move charge from anions to cations, so they compare only between sites with like neighbours, and to about 0.03 electron. A positive imbalance makes Vzz more positive, but uneven p orbitals, which aren't counted, often outweigh it."]}, "run_times": {"this_property": ["Our DFT code, r²SCAN+rVV10 single point with electric field gradients, 2 runs (4 atoms, 800 eV cutoff): 44 s (2,592 k-points) and 2.0 min (6,000 k-points) on 16 vCPUs (AMD EPYC).", "Our DFT code, r²SCAN+rVV10 single point (4 atoms, 1,125 k-points): 12 s on 16 vCPUs (AMD EPYC).", "Together these used 47 vCPU-minutes."]}}